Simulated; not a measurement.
{"material": "amorphous SiO₂/largely crystalline HfO₂ with an oxide layer of 75% Ag and 25% Be", "family": "dipole layers between amorphous silica and largely crystalline hafnia", "design": {"dopant": "Be", "codopant": "Ag", "share": 75}, "added_cations_1e14_per_cm2": {"Ag": 5.44, "Be": 1.81}, "method": "Learned potentials made this structure. NEP89 quenched the two films, and PET-MAD relaxed them, and then, with every mass set to 25 u, melted the middle of the stack at 5000 K, held it at 3200 K for 4.5 ps, cooled it to 1400 K in 9 ps and then to 100 K, and relaxed it. r²SCAN at 500 eV (PAW, Γ point, dipole correction) then relaxed it for up to 12 steps, towards 0.12 eV/Å. Atoms tagged 0 stayed where the potentials put them, and those tagged 2 moved as one body. The undoped stacks' and crystalline oxides' values were calculated beforehand in the DFT code, with the same PAW files. A threshold shift is the vacuum step of a blank, which is the same stack with a layer of HfO₂, less this stack's.", "check_against_measurements": "This method missed its check: for six elements, differences between mean shifts were 0.32 V off, where 0.25 was allowed and predicting no change gives 0.44. That supports a large change's direction, and not its size. The other quantities are unchecked. No measured shift was compared for Ag. No measured shift was compared for Be.", "limits": "There is no silicon channel, gate metal or fixed charge, and the layer was put at the interface by hand. The potentials have no explicit long-range electrostatics. PET-MAD's energies favour large dipoles more than r²SCAN's do, so it probably exaggerates differences between layers. The slab's free faces can set its gap. The melt's height is fixed by an assumed volume for each oxide, which the added thickness mostly repeats.", "note": "This is one small glass. Its step scatters from glass to glass by 0.6 to 1.2 V, depending on the layer, so only the mean of many is a prediction. A state's shares are as the DFT code divides it among the atoms, and another division would give other shares.", "zero_of_the_shifts": "The blank only adds HfO₂ to HfO₂, which should shift nothing, yet its vacuum step lies 0.26 ± 0.05 V from that of the stack with no layer, for an unknown cause. So the zero of these shifts is unsure by about that much, and those from the blank were mostly more negative than the measured ones.", "threshold_shift_of_all_cells_V": {"mean": -0.872, "standard_error": 0.078, "cells": 122, "mean_from_the_stack_with_no_layer": -0.612}, "r2SCAN": {"vacuum_step_hafnia_less_silica_eV": 0.286, "slab_gap_eV": 2.414, "highest_filled_state_shares": {"O": 0.95, "Si": 0.0, "Hf": 0.04, "Ag": 0.01, "Be": 0.0}, "lowest_empty_state_shares": {"O": 0.38, "Si": 0.03, "Hf": 0.02, "Ag": 0.56, "Be": 0.01}, "threshold_shift_V": -1.989, "largest_force_left_eV_per_angstrom": 0.261, "dopants": {"Ag": {"effective_coordination_number": 3.12, "oxygen_bond_angstrom": 2.298, "share_of_its_oxygens_on_Si": 0.58, "share_of_its_oxygens_on_Hf": 0.58}, "Be": {"effective_coordination_number": 2.98, "oxygen_bond_angstrom": 1.536, "share_of_its_oxygens_on_Si": 0.67, "share_of_its_oxygens_on_Hf": 0.33}}, "Si_O_Si_bridges": 43, "oxygens_on_one_Si": 10, "O_O_bonds": 0}, "structure_from_the_learned_potentials": {"cell_angstrom": [10.5, 10.5, 28.0], "elements": "O O O O O Si Si Si Si O Si Si O O O O O O O O Si Si O O Si Si O O O O Si O O Si Si O O Si O O Si Si Si Si O Si O O O O O O Si Si O O O Si O O O O O Si O O O O O Si O O Hf O Hf Hf Hf Hf O O O O O O O O O O O Hf O O O O O O O O O O O O O O Hf Hf Hf O O O O O Hf Hf Hf O O O O O Hf Hf Hf Hf Hf Hf O Hf O Hf Hf O O O O O Hf Hf O O Hf O O O O Ag O Be O O Ag Ag O Be Ag Ag Ag", "tags": "0110100111100100111001010110001111000011111110111000011100000000001110012211112111212112212221211212122112122121212112121221222211221111212221121111111111111", "positions_angstrom": [[1.5, 6.109, 8.498], [0.632, 5.687, 14.363], [2.15, 1.317, 12.606], [9.453, 1.032, 5.171], [10.447, 7.489, 12.395], [4.208, 8.184, 6.176], [9.647, 2.476, 5.966], [8.442, 6.229, 11.078], [0.881, 8.458, 11.492], [3.901, 9.371, 10.483], [7.555, 4.061, 9.428], [3.072, 6.487, 8.365], [7.533, 4.379, 7.867], [9.032, 5.489, 12.425], [8.498, 3.562, 5.552], [2.8, 2.696, 7.49], [2.271, 1.486, 9.813], [0.226, 2.231, 11.3], [7.64, 7.565, 11.58], [9.347, 2.106, 7.529], [7.524, 4.675, 6.281], [9.956, 6.378, 13.466], [7.769, 8.031, 7.61], [5.001, 0.943, 14.197], [6.704, 9.218, 7.64], [0.179, 7.009, 8.897], [6.622, 7.112, 14.038], [3.265, 4.152, 5.406], [8.193, 6.123, 5.896], [9.105, 8.671, 5.37], [1.889, 2.177, 11.256], [5.72, 2.83, 12.486], [9.243, 0.712, 9.667], [6.455, 2.075, 11.264], [9.963, 10.041, 5.682], [0.976, 9.902, 5.163], [5.645, 8.907, 6.455], [2.952, 1.328, 8.355], [5.76, 0.691, 10.868], [2.544, 3.637, 11.322], [6.388, 7.867, 12.621], [3.757, 7.859, 11.036], [9.309, 2.046, 10.612], [5.819, 2.31, 14.075], [9.526, 6.349, 9.854], [2.338, 2.895, 5.934], [8.034, 1.828, 11.614], [3.686, 6.715, 9.86], [7.27, 5.331, 10.388], [3.351, 7.867, 7.529], [0.69, 3.065, 5.801], [9.98, 10.101, 7.305], [4.397, 5.188, 6.044], [5.025, 10.279, 9.771], [5.99, 9.179, 9.088], [6.351, 9.44, 12.932], [5.934, 4.643, 5.841], [2.359, 10.478, 5.778], [3.961, 5.355, 7.612], [3.424, 9.337, 5.356], [2.252, 0.192, 7.41], [2.692, 1.472, 5.183], [4.458, 0.77, 8.618], [8.807, 7.499, 6.503], [10.143, 7.243, 7.366], [4.354, 6.725, 5.429], [0.686, 8.232, 9.864], [8.976, 3.413, 9.813], [6.37, 3.021, 9.902], [9.003, 0.622, 8.086], [7.481, 0.161, 7.656], [0.467, 9.923, 11.941], [3.982, 4.98, 22.408], [5.132, 3.229, 22.833], [8.167, 8.585, 18.761], [5.709, 3.214, 17.271], [0.186, 6.52, 16.376], [0.397, 3.364, 17.612], [10.382, 3.239, 22.837], [1.796, 1.925, 16.954], [1.277, 6.744, 19.222], [9.646, 5.064, 17.339], [2.69, 3.237, 22.784], [8.269, 9.777, 15.158], [5.452, 4.98, 21.019], [1.709, 3.204, 19.171], [9.533, 2.027, 16.849], [5.451, 8.482, 21.017], [10.378, 10.238, 22.832], [5.598, 10.278, 17.418], [7.936, 10.236, 22.782], [7.978, 8.486, 20.825], [5.453, 1.483, 21.014], [7.41, 2.19, 14.32], [2.687, 10.234, 22.78], [9.434, 3.187, 19.055], [9.121, 7.706, 17.144], [2.731, 1.489, 20.824], [9.257, 10.26, 18.641], [2.729, 8.487, 20.82], [7.01, 1.312, 16.978], [5.129, 10.232, 22.829], [5.126, 6.73, 22.832], [6.953, 4.766, 17.009], [7.588, 8.072, 15.658], [1.317, 10.238, 21.306], [2.734, 1.294, 18.578], [7.98, 4.984, 20.827], [10.378, 6.735, 22.833], [5.509, 9.271, 15.482], [7.935, 6.739, 22.783], [6.705, 8.505, 17.41], [6.57, 3.233, 21.307], [8.322, 1.474, 18.663], [1.32, 3.239, 21.309], [1.556, 10.259, 19.203], [7.38, 6.682, 19.23], [7.982, 1.488, 20.826], [6.713, 10.269, 19.171], [7.939, 3.236, 22.784], [2.813, 5.296, 18.672], [3.979, 8.482, 22.405], [9.23, 8.485, 22.41], [8.074, 4.878, 18.644], [6.566, 6.732, 21.308], [9.233, 4.985, 22.411], [2.685, 6.737, 22.776], [3.985, 1.482, 22.408], [1.589, 5.025, 17.042], [8.806, 1.17, 15.237], [6.568, 10.234, 21.307], [0.201, 8.487, 21.02], [4.242, 4.18, 18.011], [6.832, 3.18, 19.088], [9.208, 7.023, 14.75], [4.982, 7.369, 11.963], [9.233, 1.488, 22.412], [2.342, 8.398, 18.586], [0.203, 1.491, 21.021], [2.73, 4.982, 20.822], [1.315, 6.736, 21.304], [1.565, 7.938, 16.708], [3.755, 7.0, 18.415], [0.201, 4.986, 21.018], [2.378, 7.911, 11.869], [8.678, 9.935, 12.595], [3.704, 9.833, 17.934], [5.586, 10.049, 14.16], [5.168, 3.313, 15.181], [10.299, 1.021, 14.006], [1.907, 4.575, 13.092], [3.577, 8.262, 15.811], [4.627, 1.57, 17.937], [0.775, 0.614, 12.907], [4.394, 4.327, 10.376], [5.845, 5.318, 14.806], [2.578, 1.751, 14.882]]}, "structure_after_r2SCAN": {"cell_angstrom": [10.5, 10.5, 28.0], "elements": "O O O O O Si Si Si Si O Si Si O O O O O O O O Si Si O O Si Si O O O O Si O O Si Si O O Si O O Si Si Si Si O Si O O O O O O Si Si O O O Si O O O O O Si O O O O O Si O O Hf O Hf Hf Hf Hf O O O O O O O O O O O Hf O O O O O O O O O O O O O O Hf Hf Hf O O O O O Hf Hf Hf O O O O O Hf Hf Hf Hf Hf Hf O Hf O Hf Hf O O O O O Hf Hf O O Hf O O O O Ag O Be O O Ag Ag O Be Ag Ag Ag", "tags": "0110100111100100111001010110001111000011111110111000011100000000001110012211112111212112212221211212122112122121212112121221222211221111212221121111111111111", "positions_angstrom": [[1.5, 6.109, 8.498], [0.683, 5.524, 14.235], [2.16, 1.223, 12.546], [9.453, 1.032, 5.171], [10.468, 7.366, 12.317], [4.208, 8.184, 6.176], [9.647, 2.476, 5.966], [8.453, 6.134, 11.014], [0.881, 8.396, 11.473], [3.929, 9.362, 10.509], [7.541, 4.004, 9.407], [3.072, 6.487, 8.365], [7.533, 4.379, 7.867], [9.065, 5.356, 12.324], [8.498, 3.562, 5.552], [2.8, 2.696, 7.49], [2.253, 1.449, 9.793], [0.278, 2.287, 11.253], [7.672, 7.484, 11.499], [9.347, 2.106, 7.529], [7.524, 4.675, 6.281], [10.0, 6.226, 13.364], [7.769, 8.031, 7.61], [4.997, 0.814, 14.003], [6.704, 9.218, 7.64], [0.178, 6.985, 8.884], [6.666, 6.952, 13.916], [3.265, 4.152, 5.406], [8.193, 6.123, 5.896], [9.105, 8.671, 5.37], [1.939, 2.151, 11.239], [5.724, 2.808, 12.406], [9.282, 0.722, 9.659], [6.49, 2.048, 11.187], [9.963, 10.041, 5.682], [0.976, 9.902, 5.163], [5.645, 8.907, 6.455], [2.952, 1.328, 8.355], [5.808, 0.644, 10.857], [2.724, 3.546, 11.316], [6.42, 7.752, 12.534], [3.751, 7.844, 11.014], [9.351, 2.071, 10.595], [5.805, 2.189, 13.974], [9.516, 6.287, 9.787], [2.338, 2.895, 5.934], [8.065, 1.832, 11.579], [3.664, 6.724, 9.848], [7.237, 5.262, 10.376], [3.351, 7.867, 7.529], [0.69, 3.065, 5.801], [9.98, 10.101, 7.305], [4.397, 5.188, 6.044], [5.031, 10.27, 9.766], [5.98, 9.161, 9.076], [6.351, 9.321, 12.796], [5.934, 4.643, 5.841], [2.359, 10.478, 5.778], [3.961, 5.355, 7.612], [3.424, 9.337, 5.356], [2.252, 0.192, 7.41], [2.692, 1.472, 5.183], [4.458, 0.77, 8.618], [8.807, 7.499, 6.503], [10.143, 7.243, 7.366], [4.354, 6.725, 5.429], [0.673, 8.206, 9.846], [8.998, 3.423, 9.786], [6.408, 2.918, 9.812], [9.003, 0.622, 8.086], [7.481, 0.161, 7.656], [0.445, 9.852, 11.913], [4.085, 4.735, 22.256], [5.235, 2.984, 22.68], [8.213, 8.351, 18.622], [5.778, 2.97, 17.153], [0.244, 6.327, 16.265], [0.447, 3.141, 17.486], [10.485, 2.993, 22.684], [1.862, 1.711, 16.818], [1.385, 6.504, 19.072], [9.711, 4.851, 17.228], [2.793, 2.991, 22.631], [8.417, 9.598, 14.978], [5.556, 4.735, 20.867], [1.799, 2.982, 19.015], [9.6, 1.794, 16.735], [5.555, 8.236, 20.864], [10.482, 9.992, 22.679], [5.662, 10.062, 17.279], [8.04, 9.991, 22.63], [8.082, 8.24, 20.673], [5.556, 1.238, 20.862], [7.388, 2.054, 14.218], [2.791, 9.988, 22.627], [9.51, 2.953, 18.931], [9.166, 7.499, 17.013], [2.835, 1.243, 20.672], [9.324, 10.017, 18.501], [2.833, 8.242, 20.667], [7.085, 1.087, 16.819], [5.232, 9.987, 22.677], [5.23, 6.485, 22.679], [7.023, 4.523, 16.842], [7.673, 7.933, 15.521], [1.421, 9.993, 21.154], [2.799, 1.062, 18.432], [8.084, 4.739, 20.675], [10.481, 6.489, 22.68], [5.664, 9.156, 15.338], [8.039, 6.494, 22.63], [6.747, 8.267, 17.268], [6.674, 2.987, 21.155], [8.405, 1.228, 18.536], [1.424, 2.994, 21.156], [1.628, 10.025, 19.039], [7.432, 6.439, 19.069], [8.085, 1.242, 20.674], [6.793, 10.04, 19.018], [8.042, 2.991, 22.632], [2.856, 5.032, 18.516], [4.083, 8.236, 22.253], [9.334, 8.24, 22.258], [8.139, 4.646, 18.499], [6.67, 6.487, 21.155], [9.337, 4.739, 22.259], [2.789, 6.492, 22.623], [4.088, 1.237, 22.255], [1.651, 4.789, 16.882], [8.793, 1.025, 15.132], [6.672, 9.988, 21.154], [0.305, 8.242, 20.868], [4.334, 3.964, 17.884], [6.908, 2.94, 18.931], [9.242, 6.821, 14.649], [4.981, 7.241, 11.912], [9.337, 1.242, 22.259], [2.37, 8.195, 18.384], [0.307, 1.246, 20.868], [2.834, 4.737, 20.67], [1.419, 6.491, 21.152], [1.561, 7.743, 16.598], [3.803, 6.738, 18.116], [0.305, 4.741, 20.866], [2.389, 7.896, 11.863], [8.642, 9.909, 12.456], [3.771, 9.578, 17.737], [5.61, 9.933, 14.028], [5.148, 3.173, 15.08], [10.271, 1.004, 13.88], [1.982, 4.435, 13.05], [4.284, 7.403, 16.074], [4.691, 1.336, 17.8], [0.776, 0.543, 12.85], [4.53, 4.806, 11.793], [5.898, 5.228, 14.871], [2.538, 1.661, 14.758]]}, "run_times": ["melt and quench of 2 cells with the learned potential PET-MAD, 64 runs (157 atoms): 2,013 to 5,368 s each on 4 vCPUs (AMD EPYC, Intel Xeon).", "r²SCAN relaxation, 124 runs (157 atoms): 107 to 749 s each on 16 vCPUs (AMD EPYC, Intel Xeon).", "HSE06 single point, 4 runs (157 atoms): 592 to 692 s each on 16 vCPUs (AMD EPYC)."]}